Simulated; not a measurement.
{"formula": "NbNi4Ir", "space_group": "F-43m", "property": "magnetic ground state among collinear orders", "method": {"name": "r²SCAN", "program": "dft", "known_error": "On metals of V to Ni other than oxides and halides in our tests, it told rightly whether a magnet has a net moment or is an antiferromagnet in 82 of 96, made strong magnets' net moments 14% too large on average, and gave moments to 13 of 22 that have no magnetic order. Its competing phases and elements may have used any of our builds. Put on one zero, their energies agreed within 0.13 meV per atom in nine of ten, but about one magnetic run in fifty ended in another state."}, "notes": ["The moments are spins alone, and a site's is that within a sphere whose radius is about 0.4 of its atom's shortest bond.", "The values with spin–orbit coupling rest on a further run, with no atom moved and the spins started along c. All the others leave it out.", "Moments that are too large can reverse the polarisation's sign, as they do in iron.", "In our tests r²SCAN made most magnetic metals' net moments too large, a few by over half. A weak moment can be several times too large, and even a large one may not be real."], "caution": "Some of these results are doubtful; see the notes after them.", "structure": {"cell": {"a": 6.607}, "sites": [["Nb", "4a", 0, 0, 0], ["Ni", "16e", 0.624, 0.624, 0.624], ["Ir", "4c", 0.25, 0.25, 0.25]], "relaxed_in": "r²SCAN", "starting_structure": "a calculated one from the Alexandria database"}, "values": {"magnetic_order": "ferromagnetic", "kind_of_order_is_decided_in_this_method": true, "net_moment_μB_per_formula_unit": 1.73, "magnetisation_T": 0.28, "site_moments_μB": {"Nb": -0.09, "Ni": 0.44, "Ir": 0.29}, "spin_polarisation_at_fermi_level_percent": -11, "with_spin_orbit": {"sizes_of_spin_moments_μB": {"Ni": 0.42, "Ir": 0.27}, "net_spin_moment_μB_per_formula_unit": 1.67}, "without_it_on_the_same_k_points": {"sizes_of_spin_moments_μB": {"Ni": 0.43, "Ir": 0.28}, "net_spin_moment_μB_per_formula_unit": 1.72}, "list_of_orders": [{"order": "parallel spins", "energy_meV_per_magnetic_atom": 0}, {"order": "spins opposed in half of the Ni–Ni pairs at 2.35 Å (0.1 μB on Ir)", "energy_meV_per_magnetic_atom": 14.7}, {"order": "spins opposed in 2/3 of the Ni–Ni pairs at 2.35 Å (no moment on Ir)", "energy_meV_per_magnetic_atom": 16.8}, {"order": "no moments", "energy_meV_per_magnetic_atom": 22}]}, "ground_state": {"method": "r²SCAN", "program": "dft", "energy_above_hull_meV_per_atom": 5}, "notes_on_the_results": {"notes": ["By their coarse meshes of k-points, the list's energies can be several meV off.", "The polarisation is averaged over about 0.1 eV, and is negative since it favours the minority spin.", "DFT often gives a metal weak moments that the real one lacks, so this one's may not be real.", "This is the lowest state found from 11 collinear starts. The list's distances and energies, per Ni or Ir atom, are from rougher runs with fewer k-points, on the structure relaxed from parallel spins. With the two compared states relaxed and with the full k-points, the best other state lies 13.3 meV per Ni or Ir atom higher."]}}